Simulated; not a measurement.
{"formula": "Rh2NiGa", "space_group": "P4/mmm", "property": "electric field gradients and quadrupole couplings", "method": {"name": "r²SCAN", "program": "our DFT code", "known_error": "In our tests on 74 crystals, none a known magnet or with a U, 83 quadrupole couplings lay typically 10% from the measured ones, but small ones can be far off, and in four salts with nearly degenerate d orbitals Fe's Mössbauer splittings were mostly 1.6 to 3 times too large."}, "notes": ["The gradients are for atoms at rest. Vzz is the tensor's principal value of largest size. A coupling is the size of eQVzz/h, for the isotope's tabulated quadrupole moment Q (Stone, IAEA, INDC(NDS)-0833, 2021).", "The gradient at Ni is less sure than the known error says. In our repeats of gradients over 0.3 × 10²¹ V/m² that passed our other checks, our DFT code's and VASP's sizes differed by over a quarter at 17 of 48 sites of Ni and 12 of 44 of Ir, against 4% of all others.", "The gradients are those of the magnetic state, whose order, uneven filling of the orbitals or slight distortion can give a site a gradient or an asymmetry that the structure's symmetry forbids. Where it makes a site's atoms differ, the largest is given. An NQR line leaves out the hyperfine field of that order, which would split it.", "The remaining notes are on the crystal's structure and ground state.", "r²SCAN can give a metal moments that are too large, or that the real one lacks, and can choose the wrong order."], "caution": "Some of these results are doubtful; see the notes after them.", "structure": {"cell": {"a": 4.177, "c": 2.975}, "sites": [["Rh", "2e", 0, 0.5, 0.5], ["Ni", "1a", 0, 0, 0], ["Ga", "1c", 0.5, 0.5, 0]], "relaxed_in": "r²SCAN", "starting_structure": "a calculated one from the Open Quantum Materials Database"}, "values": {"sites": {"Rh": {"Vzz_1e21_V_per_m2": 1.54, "asymmetry": 0.34}, "Ni": {"Vzz_1e21_V_per_m2": 2.83, "asymmetry": 0.0, "isotope": "61Ni", "quadrupole_coupling_size_MHz": 11.1, "highest_NQR_line_MHz": 5.55}, "Ga": {"Vzz_1e21_V_per_m2": 1.84, "asymmetry": 0.0, "Vzz_axis": "along c", "isotope": "69Ga", "quadrupole_coupling_size_MHz": 7.59, "highest_NQR_line_MHz": 3.8}}}, "ground_state": {"method": "r²SCAN", "program": "our DFT code", "energy_above_hull_meV_per_atom": 23, "magnetic_order": "ferromagnetic", "kind_of_order_is_decided_in_this_method": false}, "notes_on_the_results": {"notes": ["By Löwdin's projections, Ga's p orbital along the axis of Vzz holds 0.71 electrons, and the two across it 0.82 each on average. These counts move charge from anions to cations, so they compare only between sites with like neighbours, and to about 0.03 electron. In our tests an imbalance of under 0.2 electron followed the gradient poorly.", "At Rh and Ni, a coarser mesh of k-points may change the gradient by up to a quarter, or by 0.04 × 10²¹ V/m² where it is small.", "The remaining notes are on the crystal's structure and ground state.", "The crystal lies 23 meV per atom above another structure of this formula, one from the Materials Project in space group Fm-3m.", "The magnetic order is undecided, since the lowest states are too close to rank with confidence."]}, "run_times": {"this_property": ["Our DFT code, r²SCAN single point with electric field gradients, 2 runs (4 atoms, spin-polarised): 44 s (7,448 k-points) and 64 s (18,772 k-points) on 16 vCPUs (AMD EPYC).", "Our DFT code, r²SCAN single point (4 atoms, 3,840 k-points, spin-polarised): 86 s on 4 vCPUs (AMD EPYC).", "Together these used 35 vCPU-minutes."]}}